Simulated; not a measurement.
{"formula": "Na4UO5", "space_group": "I4/m", "property": "surface energy and band edges", "of": {"face": "(1 0 0)", "termination": "Na, with O at 0.35 Å and Na at 1.57 Å beneath it as cut"}, "method": {"name": "r²SCAN on a slab, with HSE06 for the band edges that are marked so", "program": "dft", "known_error": "In our tests on ten faces, ionisation energies were on average 0.4 eV off in HSE06 and 0.8 in r²SCAN, and up to 1.1 and 1.7 too low (MgO), and seven faces' affinities 0.3 and 0.4 eV off on average, and up to 0.9 and 1.2; the surface energy is untested."}, "notes": ["The band edges are the crystal's own, and leave out the face's states in the gap.", "The cut isn't flat, but goes round some atoms.", "The cut breaks 34.6 Na–O (2.33 to 2.67 Å) bonds per nm², for the two new faces together.", "The slab is bare and stoichiometric. A learned potential (PET-OMat) chose its cut and starting positions, from which r²SCAN relaxed it, with its middle held. A reconstruction may have been missed.", "The remaining notes are on the crystal's structure and ground state.", "Where empty 5f levels set the gap, that in r²SCAN can be far narrower than a hybrid functional's, and we haven't tested it against measurement.", "With spin–orbit coupling a gap in r²SCAN is usually too narrow, so it needn't be nearer the real one than the gap without."], "values": {"surface_energy_J_per_m2": 0.81, "ionisation_energy_eV": 4.41, "electron_affinity_eV": 2.0, "ionisation_energy_hse06_eV": 5.23, "electron_affinity_hse06_eV": 1.13, "gap_at_face_eV": 2.09, "filled_surface_states_above_valence_top_eV": 0.32, "tensile_surface_stress_averaged_over_directions_N_per_m": 0.6, "outer_atoms_move_out_from_slab_middle_A": {"Na": 0.03}}, "structure": {"cell": {"a": 7.487, "c": 4.633}, "sites": [["Na", "8h", 0.1953, 0.4045, 0], ["U", "2a", 0, 0, 0], ["O", "2b", 0, 0, 0.5], ["O", "8h", 0.0795, 0.7418, 0]], "relaxed_in": "r²SCAN", "starting_structure": "a calculated one from the Materials Project", "slab": {"atoms": 50, "thickness_A": 18.7, "surface_cell": {"a": 4.63, "b": 7.49, "gamma": 90.0}}}, "ground_state": {"method": "r²SCAN", "program": "dft", "energy_above_hull_meV_per_atom": 0, "magnetic_order": "none"}, "notes_on_the_results": {"notes": ["The band edges in HSE06 rest on its gap for the crystal, of 4.10 eV. Spin–orbit coupling, which is left out, may narrow this gap, as it does those of UO₃'s forms by 0.4 to 1.0 eV (Wei et al., 2025). Without it, HSE06's gaps for four of those are 0.3 to 1.3 eV wider than the measured ones.", "The values leave out spin–orbit coupling, which takes the crystal's gap from 2.40 to 2.08 eV, and can move both band edges.", "The remaining notes are on the crystal's structure and ground state.", "An estimate puts this formula's other structure higher. It rests on a stored DFT result in the DFT code's r²SCAN."]}, "run_times": {"this_property": ["The learned potential PET-OMat, first guess at the structure, which DFT may not use (10 atoms): 13 s on 4 vCPUs (AMD EPYC).", "The learned potential PET-OMat, screening and relaxations of candidate slabs, 3 runs (at most 128 atoms): from 48 s (1 face) to 6.0 min (14 faces) on 16 vCPUs (Intel Xeon), summing to 7.7 min.", "r²SCAN relaxation in a fixed cell, 6 runs (cell with vacuum): from 16 s (30 atoms, 12 k-points, 5 steps) to 22 s (80 atoms, 9 k-points, 6 steps) on 16 vCPUs, summing to 1.9 min.", "r²SCAN single point, 4 runs (cell with vacuum): from 10 s (40 atoms, 25 k-points) to 20 s (80 atoms, 9 k-points) on 16 vCPUs (AMD EPYC), summing to 53 s.", "r²SCAN single point, 8 runs: from 7 s (10 atoms, 5×5×5 k-mesh) to 30 s (50 atoms, 9 k-points, cell with vacuum) on 4 vCPUs (AMD EPYC), summing to 2.4 min.", "r²SCAN single point with band energies, 3 runs (cell with vacuum): from 23 s (40 atoms, 25 k-points, bands at 24 k-points) to 29 s (80 atoms, 9 k-points, bands at 11 k-points) on 16 vCPUs (AMD EPYC), summing to 77 s.", "r²SCAN single point with band energies (10 atoms, 81 k-points, bands at 1 k-point): 6 s on 4 vCPUs (AMD EPYC).", "HSE06 single point with band energies (10 atoms, 81 k-points, bands at 3 k-points): 36 s on 16 vCPUs (AMD EPYC).", "HSE06 single point, 3 runs (cell with vacuum): from 2.2 min (30 atoms, 9 k-points) to 8.5 min (50 atoms, 4 k-points) on 16 vCPUs (AMD EPYC), summing to 13 min.", "Together these used 7.0 vCPU-hours.", "These runs were for 3 cuts of its faces together."]}}